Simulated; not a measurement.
{"formula": "Cr2CoIr", "space_group": "I4/mmm", "property": "magnetic ordering temperature, exchange couplings and magnons", "method": {"name": "r²SCAN linear response, with a classical Monte Carlo", "program": "The DFT code and UppASD 6.0.2"}, "notes": ["The spins are turned slightly, with all the electrons free to relax, and the energy is mapped on E = −Σ J e·e over pairs of unit vectors, so a positive J favours parallel spins.", "The response is on a k-mesh of 1,000 points, with 92 empty bands and a smearing of 0.1 eV.", "The model leaves out anisotropy, which can hold a collinear order against a small gain.", "The Curie–Weiss temperature is much rougher than an ordering temperature, and can have the wrong sign where couplings compete.", "A coupling's neighbours are the number of such pairs that an atom of its first site has, on average.", "The values leave out spin–orbit coupling.", "The remaining notes are on the crystal's structure and ground state.", "r²SCAN puts the magnetic metals Cr, Fe and Co too low in energy beside many of their compounds, so one that has been made can seem unstable, most of all where that element is among its competing phases.", "r²SCAN can give a metal moments that are too large, or that the real one lacks, and can choose the wrong order.", "r²SCAN's large moments on Cr made several metals' volumes over 5% too large in our tests."], "caution": "Some of these results are doubtful; see the notes after them.", "structure": {"cell": {"a": 3.652, "c": 7.689}, "sites": [["Cr", "4d", 0, 0.5, 0.25], ["Co", "2a", 0, 0, 0], ["Ir", "2b", 0, 0, 0.5]], "relaxed_in": "r²SCAN", "starting_structure": "a calculated one from the Alexandria database"}, "values": {"neel_temperature_K": null, "mean_field_temperature_K": null, "curie_weiss_temperature_K": -2190, "model_keeps_the_order": false, "magnon_bandwidth_meV": null, "mean_spins_with_what_they_induce_μB": {"Cr": 2.65, "Co": 1.58}, "chief_couplings": [{"pair": "Cr–Cr", "distance_Å": 2.58, "neighbours": 4, "spins": "opposed", "J_meV": -112.3}, {"pair": "Cr–Cr", "distance_Å": 3.65, "neighbours": 4, "spins": "parallel", "J_meV": -7.2}, {"pair": "Cr–Cr", "distance_Å": 3.84, "neighbours": 1, "spins": "parallel", "J_meV": -22.5}, {"pair": "Cr–Cr", "distance_Å": 3.84, "neighbours": 1, "spins": "parallel", "J_meV": -11.2}, {"pair": "Cr–Cr", "distance_Å": 4.63, "neighbours": 8, "spins": "opposed", "J_meV": -14.8}, {"pair": "Cr–Cr", "distance_Å": 5.3, "neighbours": 4, "spins": "parallel", "J_meV": 16.8}, {"pair": "Cr–Cr", "distance_Å": 5.3, "neighbours": 4, "spins": "parallel", "J_meV": 8.5}, {"pair": "Cr–Co", "distance_Å": 2.65, "neighbours": 2, "spins": "opposed", "J_meV": -19.7}, {"pair": "Cr–Co", "distance_Å": 2.65, "neighbours": 2, "spins": "parallel", "J_meV": -9.5}, {"pair": "Cr–Co", "distance_Å": 4.51, "neighbours": 4, "spins": "parallel", "J_meV": -8.7}, {"pair": "Cr–Co", "distance_Å": 4.51, "neighbours": 4, "spins": "opposed", "J_meV": -5.9}, {"pair": "Co–Co", "distance_Å": 3.65, "neighbours": 2, "spins": "parallel", "J_meV": 2.2}, {"pair": "Co–Co", "distance_Å": 3.65, "neighbours": 2, "spins": "parallel", "J_meV": -1.2}]}, "ground_state": {"method": "r²SCAN", "program": "dft", "energy_above_hull_meV_per_atom": 102, "magnetic_order": "antiferromagnetic"}, "notes_on_the_results": {"notes": ["With all its spins parallel, the crystal lies 191 meV per spin above this order in r²SCAN, which is far less than in the model. So its spins don't follow the model, and none of these values can be relied on.", "In this calculation it is a metal. The moment on Ir (0.16 μB) counts as induced, and not as a spin.", "All of one atom's couplings add up to: Cr +582, Co +25.0 meV. In such a sum each counts as positive where it favours this order. The model fades them out between 7 and 14 Å, and each sum is of the faded ones, though the chief couplings are given whole. Pairs that the crystal's symmetry relates have different couplings in this order, which no Heisenberg model on a rigid lattice would give. One cause may be that the order strains the cell, so that the pairs' lengths differ from those listed by up to 0.09 Å. The couplings are therefore averaged for all but the magnons, and then add up to: Cr +571, Co +2.53 meV. In the model, parallel spins lie 444 meV per spin above this order, with the structure held.", "Cooled in UppASD, the model ends in a spiral or canted state, 2.9 meV per spin below this order. That gain is 1.5% of the cooled state's energy. In that state the Cr–Co pairs at 2.65 Å that are parallel in this order have a mean cosine of −0.11, and the Cr–Co pairs at 4.51 Å that are parallel in this order have a mean cosine of −0.11.", "In a classical Monte Carlo (UppASD) the cooled state orders at 1610 K, against 2210 K in mean field. Since that state isn't the collinear order that was calculated, neither of its temperatures is given as a value. Couplings from small turns may not hold so far from the calculated order, so they suggest only that turning some spins would lower it.", "The remaining notes are on the crystal's structure and ground state.", "In its magnetic order, a distortion strains the crystal by up to 2.2% and shifts atoms by up to 0.02 Å, which is averaged out in the structure that is given."]}, "run_times": {"this_property": ["r²SCAN single point (8 atoms, 144 k-points, spin-polarised, light settings): 9 s on 4 vCPUs (AMD EPYC).", "r²SCAN single point with exchange couplings (8 atoms, 1,000 k-points, spin-polarised): 60 min on 16 vCPUs (AMD EPYC).", "UppASD, classical Heisenberg Monte Carlo temperature scan with the model's ground state and spin waves (6 spins and 2,034 couplings per cell, supercells of some thousands of spins): 66 s on 16 vCPUs (AMD EPYC).", "Together these used 16 vCPU-hours."]}}